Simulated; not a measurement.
{"formula": "C19H13NO", "space_group": "P-1", "property": "electric field gradients and quadrupole couplings", "method": {"name": "r²SCAN+rVV10", "program": "dft", "known_error": "In our tests on 74 crystals, 83 quadrupole couplings of various elements lay typically 10% from the measured ones, and within 25% four times in five, though small ones can be far off."}, "notes": ["The gradients are for atoms at rest. Vzz is the tensor's principal value of largest size. A coupling is the size of eQVzz/h, for the isotope's tabulated quadrupole moment Q (Stone, IAEA, INDC(NDS)-0833, 2021). A site's number counts its element's sites in the structure's order.", "Our tests had no ²H, and no ¹⁴N in a molecule. Where water or a CH₃, NH₃ or NH₄ group turns, a measured coupling is an average, and can be far smaller.", "The remaining notes are on the crystal's structure and ground state.", "In a crystal of molecules, the gap in r²SCAN+rVV10 was typically 35 to 45% narrower than by G₀W₀ in our tests."], "structure": {"cell": {"a": 8.392, "b": 8.935, "c": 9.286, "alpha": 67.39, "beta": 78.17, "gamma": 77.56}, "sites": [["C", "2i", 0.0024, 0.179, 0.2967], ["C", "2i", 0.014, 0.9542, 0.7408], ["C", "2i", 0.0362, 0.2272, 0.8132], ["C", "2i", 0.0485, 0.3643, 0.8477], ["C", "2i", 0.1143, 0.9115, 0.2798], ["C", "2i", 0.143, 0.1831, 0.3489], ["C", "2i", 0.1619, 0.9512, 0.8014], ["C", "2i", 0.1643, 0.092, 0.8433], ["C", "2i", 0.181, 0.3636, 0.9147], ["C", "2i", 0.221, 0.6321, 0.2928], ["C", "2i", 0.227, 0.5375, 0.451], ["C", "2i", 0.2596, 0.9184, 0.3289], ["C", "2i", 0.273, 0.0524, 0.3621], ["C", "2i", 0.297, 0.0951, 0.9123], ["C", "2i", 0.3058, 0.2279, 0.9494], ["C", "2i", 0.3335, 0.5925, 0.1759], ["C", "2i", 0.3497, 0.4025, 0.493], ["C", "2i", 0.4536, 0.4555, 0.2189], ["C", "2i", 0.4631, 0.3617, 0.3768], ["H", "2i", 0.047, 0.5301, 0.1771], ["H", "2i", 0.1006, 0.7218, 0.7178], ["H", "2i", 0.138, 0.5714, 0.54], ["H", "2i", 0.155, 0.2859, 0.3784], ["H", "2i", 0.1875, 0.4704, 0.9408], ["H", "2i", 0.3251, 0.6698, 0.0536], ["H", "2i", 0.3612, 0.8189, 0.3387], ["H", "2i", 0.3561, 0.3309, 0.6166], ["H", "2i", 0.3867, 0.0573, 0.3973], ["H", "2i", 0.392, -0.0114, 0.9346], ["H", "2i", 0.4067, 0.2282, 1.0055], ["H", "2i", 0.44, 0.7427, 0.5934], ["H", "2i", 0.4574, 0.5792, 0.8693], ["O", "2i", 0.2778, 0.8358, 0.8176], ["N", "2i", 0.098, 0.7751, 0.2506]], "relaxed_in": "r²SCAN+rVV10", "starting_structure": "a measured one from the Crystallography Open Database"}, "values": {"sites": {"C1": {"Vzz_1e21_V_per_m2": 3.33, "asymmetry": 0.18}, "C2": {"Vzz_1e21_V_per_m2": 1.76, "asymmetry": 0.38}, "C3": {"Vzz_1e21_V_per_m2": -2.96, "asymmetry": 0.33}, "C4": {"Vzz_1e21_V_per_m2": 2.1, "asymmetry": 0.48}, "C5": {"Vzz_1e21_V_per_m2": -3.02, "asymmetry": 0.29}, "C6": {"Vzz_1e21_V_per_m2": 2.64, "asymmetry": 0.15}, "C7": {"Vzz_1e21_V_per_m2": 4.08, "asymmetry": 0.27}, "C8": {"Vzz_1e21_V_per_m2": 1.74, "asymmetry": 0.39}, "C9": {"Vzz_1e21_V_per_m2": 3.4, "asymmetry": 0.09}, "C10": {"Vzz_1e21_V_per_m2": -2.91, "asymmetry": 0.43}, "C11": {"Vzz_1e21_V_per_m2": 2.71, "asymmetry": 0.21}, "C12": {"Vzz_1e21_V_per_m2": 2.1, "asymmetry": 0.49}, "C13": {"Vzz_1e21_V_per_m2": 3.36, "asymmetry": 0.09}, "C14": {"Vzz_1e21_V_per_m2": 3.29, "asymmetry": 0.19}, "C15": {"Vzz_1e21_V_per_m2": 2.69, "asymmetry": 0.14}, "C16": {"Vzz_1e21_V_per_m2": 3.0, "asymmetry": 0.17}, "C17": {"Vzz_1e21_V_per_m2": 3.08, "asymmetry": 0.1}, "C18": {"Vzz_1e21_V_per_m2": 3.24, "asymmetry": 0.05}, "C19": {"Vzz_1e21_V_per_m2": 3.16, "asymmetry": 0.04}, "H1": {"Vzz_1e21_V_per_m2": 2.88, "asymmetry": 0.07, "isotope": "2H", "quadrupole_coupling_size_MHz": 0.199, "highest_NQR_line_MHz": 0.153}, "H2": {"Vzz_1e21_V_per_m2": 2.86, "asymmetry": 0.04, "isotope": "2H", "quadrupole_coupling_size_MHz": 0.197, "highest_NQR_line_MHz": 0.15}, "H3": {"Vzz_1e21_V_per_m2": 2.89, "asymmetry": 0.06, "isotope": "2H", "quadrupole_coupling_size_MHz": 0.2, "highest_NQR_line_MHz": 0.153}, "H4": {"Vzz_1e21_V_per_m2": 2.87, "asymmetry": 0.07, "isotope": "2H", "quadrupole_coupling_size_MHz": 0.199, "highest_NQR_line_MHz": 0.152}, "H5": {"Vzz_1e21_V_per_m2": 2.84, "asymmetry": 0.05, "isotope": "2H", "quadrupole_coupling_size_MHz": 0.196, "highest_NQR_line_MHz": 0.15}, "H6": {"Vzz_1e21_V_per_m2": 2.66, "asymmetry": 0.07, "isotope": "2H", "quadrupole_coupling_size_MHz": 0.184, "highest_NQR_line_MHz": 0.141}, "H7": {"Vzz_1e21_V_per_m2": 2.9, "asymmetry": 0.09, "isotope": "2H", "quadrupole_coupling_size_MHz": 0.201, "highest_NQR_line_MHz": 0.155}, "H8": {"Vzz_1e21_V_per_m2": 2.85, "asymmetry": 0.06, "isotope": "2H", "quadrupole_coupling_size_MHz": 0.197, "highest_NQR_line_MHz": 0.151}, "H9": {"Vzz_1e21_V_per_m2": 2.88, "asymmetry": 0.06, "isotope": "2H", "quadrupole_coupling_size_MHz": 0.199, "highest_NQR_line_MHz": 0.152}, "H10": {"Vzz_1e21_V_per_m2": 2.89, "asymmetry": 0.04, "isotope": "2H", "quadrupole_coupling_size_MHz": 0.2, "highest_NQR_line_MHz": 0.152}, "H11": {"Vzz_1e21_V_per_m2": 2.89, "asymmetry": 0.08, "isotope": "2H", "quadrupole_coupling_size_MHz": 0.2, "highest_NQR_line_MHz": 0.154}, "H12": {"Vzz_1e21_V_per_m2": 2.85, "asymmetry": 0.04, "isotope": "2H", "quadrupole_coupling_size_MHz": 0.197, "highest_NQR_line_MHz": 0.15}, "H13": {"Vzz_1e21_V_per_m2": 2.91, "asymmetry": 0.04, "isotope": "2H", "quadrupole_coupling_size_MHz": 0.201, "highest_NQR_line_MHz": 0.153}, "O": {"Vzz_1e21_V_per_m2": -15.8, "asymmetry": 0.12, "isotope": "17O", "quadrupole_coupling_size_MHz": 9.76, "highest_NQR_line_MHz": 2.92}, "N": {"Vzz_1e21_V_per_m2": -8.49, "asymmetry": 0.03, "Vzz_axis": "at 88° to its shortest bond (to C)", "isotope": "14N", "quadrupole_coupling_size_MHz": 4.19, "highest_NQR_line_MHz": 3.17}}}, "ground_state": {"method": "r²SCAN+rVV10", "program": "dft", "energy_above_hull_meV_per_atom": 178, "magnetic_order": "none"}, "notes_on_the_results": {"notes": ["By Löwdin's projections, N's p orbital along the axis of Vzz holds 1.56 electrons, and the two across it 1.18 each on average. These counts move charge from anions to cations, so they compare only between sites with like neighbours, and to about 0.03 electron. In our tests such counts followed large changes of a gradient, but not always those of about 10%.", "The remaining notes are on the crystal's structure and ground state.", "Its volume ends 7% smaller than in the measured structure from which it began. The calculation leaves out thermal and zero-point expansion."]}, "run_times": {"this_property": ["r²SCAN+rVV10 single point with electric field gradients (68 atoms, 80 k-points): 37 s on 16 vCPUs (Intel Xeon).", "r²SCAN+rVV10 single point (68 atoms, 80 k-points): 34 s on 16 vCPUs (AMD EPYC).", "Together these used 19 vCPU-minutes."]}}